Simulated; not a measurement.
{"formula": "YAgHfS4", "space_group": "Imma", "property": "surface energy and band edges", "of": {"face": "(1 1 0)", "terminations": ["half a plane of Ag, with S at 1.21 Å beneath it as cut", "half a plane of Ag, with S at 1.21 Å beneath it as cut"]}, "method": {"name": "r²SCAN on a slab, with HSE06 for the band edges that are marked so", "program": "dft", "known_error": "In our tests on ten faces, ionisation energies were on average 0.4 eV off in HSE06 and 0.8 in r²SCAN, and up to 1.1 and 1.7 too low (MgO), and seven faces' affinities 0.3 and 0.4 eV off on average, and up to 0.9 and 1.2; the surface energy is untested."}, "notes": ["The cut leaves half of one plane on each side, and a face that ends in a whole plane can have very different values.", "The cut breaks 3.3 Ag–S (2.54 to 2.57 Å), 3.3 Hf–S (2.58 Å) and 3.3 Y–S (2.71 Å) bonds per nm², for the two new faces together.", "The slab's two sides end in the same planes, but their atoms may lie differently, so its energy and stress are their means, and any pair of numbers has one for each.", "The slab is bare and stoichiometric. A learned potential (PET-OMat) chose its cut and starting positions, from which r²SCAN relaxed it, with its middle held. A reconstruction may have been missed.", "The values leave out spin–orbit coupling.", "The remaining notes are on the crystal's structure and ground state.", "r²SCAN puts Cu's and Ag's filled d levels too high, so such a compound's gap is typically 0.6 to 1.1 eV too narrow, and can close."], "caution": "Some of these results are doubtful; see the notes after them.", "structure": {"cell": {"a": 7.56, "b": 7.89, "c": 11.002}, "sites": [["Ag", "4e", 0, 0.25, 0.6291], ["Y", "4a", 0, 0, 0], ["Hf", "4c", 0.25, 0.25, 0.25], ["S", "8h", 0, 0.0276, 0.249], ["S", "8i", 0.2439, 0.25, 0.0198]], "relaxed_in": "r²SCAN", "starting_structure": "a calculated one from the Alexandria database", "slab": {"atoms": 84, "thickness_A": 16.4, "surface_cell": {"a": 7.75, "b": 15.51, "gamma": 89.6}}}, "values": {"mean_surface_energy_J_per_m2": 0.54, "ionisation_energy_eV": [5.47, 5.46], "electron_affinity_eV": [4.39, 4.38], "ionisation_energy_hse06_eV": [5.85, 5.84], "electron_affinity_hse06_eV": [4.18, 4.17], "mean_tensile_surface_stress_averaged_over_directions_N_per_m": 0.2, "outer_atoms_move_out_from_slab_middle_A": [{"Ag": -1.39}, {"Ag": -1.2}]}, "ground_state": {"method": "r²SCAN", "program": "dft", "energy_above_hull_meV_per_atom": 0, "magnetic_order": "none"}, "notes_on_the_results": {"notes": ["Relaxing forms new Ag–S bonds of 2.79 Å in place of severed ones.", "It moves Ag atoms by up to 2.0 Å, so the values are of a face that has rearranged, and may no longer end as it was cut.", "Another cut of this face, which the learned potential puts about as low or lower, wasn't calculated to the end or failed a check."]}, "run_times": {"this_property": ["The learned potential PET-OMat, first guess at the structure, which DFT may not use (14 atoms): 8 s on 4 vCPUs (Intel Xeon).", "The learned potential PET-OMat, screening and relaxations of candidate slabs, 3 runs (at most 128 atoms): from 2.3 min (1 face) to 13 min (12 faces) on 16 vCPUs (AMD EPYC), summing to 18 min.", "r²SCAN single point, 20 runs: from 8 s (28 atoms, 30 k-points) to 3.3 min (84 atoms, 28 k-points, cell with vacuum) on 16 vCPUs (AMD EPYC), summing to 17 min.", "r²SCAN single point, 2 runs: 10 s (14 atoms, 45 k-points) and 27 s (28 atoms, 24 k-points) on 4 vCPUs (AMD EPYC).", "r²SCAN relaxation in a fixed cell, 6 runs (6 k-points, cell with vacuum): from 43 s (56 atoms, 6 steps) to 4.2 min (84 atoms, 11 steps) on 16 vCPUs (AMD EPYC), summing to 14 min.", "r²SCAN single point with band energies, 3 runs (84 atoms, cell with vacuum): from 2.4 min to 3.6 min (both of those: 6 k-points, bands at 17 k-points) on 16 vCPUs (AMD EPYC), summing to 8.6 min.", "r²SCAN single point with band energies, 2 runs (14 atoms, bands at 1 k-point): 7 s (3×3×3 k-mesh) and 8 s (48 k-points) on 4 vCPUs (AMD EPYC).", "HSE06 single point, 4 runs: from 17 s (14 atoms, 48 k-points) to 5.6 min (56 atoms, 6 k-points, cell with vacuum) on 16 vCPUs (AMD EPYC), summing to 8.7 min.", "Together these used 18 vCPU-hours.", "These runs were for 5 cuts of its faces together."]}}